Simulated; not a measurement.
{"formula": "VFe14Si", "space_group": "Cmmm", "property": "orbital make-up of the electronic states", "method": {"name": "r²SCAN, with Löwdin's projections of the states", "program": "our DFT code", "known_error": "In our tests on 61 crystals, our DFT code and VASP agreed within 0.05 eV on a centre and 1 point on a share nine times in ten, but another choice of orbitals often changes a share by 10 to 60% of itself, and typically moves a centre by 0.1 eV, or by 0.3 for an early metal's d and 0.7 for a metal's p."}, "notes": ["Our DFT code projects the states on free atoms' orbitals, made orthogonal by Löwdin's method, and our own script averages over energy, so counts and shares are approximate.", "A shell's centre is the mean energy of the middle 80% of its filled states, over all its element's atoms, and its marks are the means around their 10% and 90% points. Its count includes its share of the bonds, so a formally empty shell has one too.", "Energies are from the Fermi level, and states are counted down to −12 eV, or −17 for V 3d and Si 3p. A shell may have gaps between its marks, so its centre is a mean and needn't be a level. Weight in a distant band can pull a mark far out, and the centre too.", "Densities of states are of both spins, and are converged to about 5%, except beside narrow peaks and in dips. Those at the Fermi level are averaged over about 0.1 eV, so beside a steep edge they take in its tail.", "The rest of the states lies in shells that aren't named, such as most elements' outer s, or in no orbital, as between the atoms. Most metals' empty p shells aren't projected on, so their neighbours' counts and shares take in part of that weight.", "The remaining notes are on the crystal's structure and ground state.", "r²SCAN puts the magnetic metals Cr, Fe and Co too low in energy beside many of their compounds, so one that has been made can seem unstable, most of all where that element is among its competing phases.", "r²SCAN can give a metal moments that are too large, or that the real one lacks, and can choose the wrong order."], "structure": {"cell": {"a": 5.765, "b": 8.061, "c": 8.065}, "sites": [["V", "2a", 0, 0, 0], ["Fe", "2c", 0.5, 0, 0.5], ["Fe", "2d", 0, 0, 0.5], ["Fe", "4e", 0.25, 0.25, 0], ["Fe", "4f", 0.25, 0.25, 0.5], ["Fe", "8n", 0, 0.2534, 0.248], ["Fe", "8o", 0.2489, 0, 0.2518], ["Si", "2b", 0.5, 0, 0]], "relaxed_in": "r²SCAN", "starting_structure": "a calculated one from the Alexandria database"}, "values": {"filled_shells": {"V 3d": {"electrons_per_atom": 3.9, "centre_eV": -2.71, "lower_mark_eV": -4.6, "upper_mark_eV": -1.1}, "Fe 3d": {"electrons_per_atom": 6.8, "centre_eV": -2.47, "lower_mark_eV": -4.5, "upper_mark_eV": -0.8}, "Si 3p": {"electrons_per_atom": 3.4, "centre_eV": -4.58, "lower_mark_eV": -6.8, "upper_mark_eV": -1.3}}, "states_at_the_fermi_level_per_eV_per_atom": 0.54, "mean_states_per_eV_per_atom_in_ranges_from_the_fermi_level": {"−1.5 to 0 eV": 1.2, "−0.3 to 0 eV": 0.57, "0 to 0.3 eV": 0.47, "0 to 1.5 eV": 0.62}, "shares_at_the_fermi_level_percent": {"Fe 3d": 79, "V 3d": 5, "Si 3p": 2, "the rest": 14}, "states_at_the_fermi_level_per_eV_per_atom_of_its_element": {"V 3d": 0.42, "Fe 3d": 0.49, "Si 3p": 0.2}}, "ground_state": {"method": "r²SCAN", "program": "our DFT code", "energy_above_hull_meV_per_atom": 13, "magnetic_order": "ferrimagnetic"}, "notes_on_the_results": {"notes": ["Within 1.5 eV of the Fermi level the density of states, per eV and atom and averaged over about 0.1 eV, is highest (1.74) at the lower end of that range. Within 1.5 eV of the Fermi level it is lowest (0.43) at +0.20 eV."]}, "run_times": {"this_property": ["Our DFT code, r²SCAN single point with density of states (16 atoms, 320 k-points, 1,568-point k-mesh for the density of states, spin-polarised): 90 s on 16 vCPUs (AMD EPYC)."]}}